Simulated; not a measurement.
{"formula": "LaCuF5", "space_group": "C2/c", "property": "magnetic ground state among collinear orders", "method": {"name": "r²SCAN+U (U = 3 eV on Cu)", "program": "dft", "known_error": "It can choose the wrong order, or give one to a crystal that really has none, and on three antiferromagnets of divalent Cu in our tests, r²SCAN with a U made the strongest coupling 1.3 to 1.9 times the measured one. Its competing phases and elements may have used any of our builds. Put on one zero, their energies agreed within 0.13 meV per atom in nine of ten, but about one magnetic run in fifty ended in another state."}, "notes": ["The moments are spins alone, and a site's is that within a sphere whose radius is about 0.4 of its atom's shortest bond.", "A label such as F3 counts that element's sites, in the structure's order.", "In our tests on five chlorides and bromides, the gap in r²SCAN with a U was up to 1.5 eV too narrow. We have tested no fluoride, whose gap may be several eV too narrow."], "caution": "Some of these results are doubtful; see the notes after them.", "values": {"magnetic_order": "antiferromagnetic", "kind_of_order_is_decided_in_this_method": true, "net_moment_μB_per_formula_unit": 0.0, "site_moments_μB": {"Cu": [0.81, -0.81], "F3": [0.04, -0.04]}, "list_of_orders": [{"order": "the ground state's order (spins opposed in all of the Cu–Cu pairs at 3.92 Å, half at 5.76 Å and none at 6.92 Å)", "energy_meV_per_magnetic_atom": -4.2}, {"order": "spins opposed in all of the Cu–Cu pairs at 3.92 Å, half at 5.76 Å and all at 6.92 Å", "energy_meV_per_magnetic_atom": -3.6}, {"order": "spins opposed in half of the Cu–Cu pairs at 3.92 Å, 3/4 at 5.76 Å and none at 6.92 Å", "energy_meV_per_magnetic_atom": -2.1}, {"order": "spins opposed in half of the Cu–Cu pairs at 3.92 Å, 1/4 at 5.76 Å and none at 6.92 Å", "energy_meV_per_magnetic_atom": -2.1}, {"order": "parallel spins", "energy_meV_per_magnetic_atom": 0}]}, "structure": {"cell": {"a": 9.185, "b": 6.924, "c": 7.85, "beta": 115.01}, "sites": [["La", "4e", 0, 0.4411, 0.25], ["Cu", "4a", 0, 0, 0], ["F", "4e", 0, 0.0927, 0.25], ["F", "8f", 0.0156, 0.311, 0.9692], ["F", "8f", 0.2231, 0.0278, 0.6159]], "relaxed_in": "r²SCAN+U (U = 3 eV on Cu)", "starting_structure": "a calculated one from the Alexandria database"}, "ground_state": {"method": "r²SCAN+U", "program": "dft", "energy_above_hull_meV_per_atom": 101}, "notes_on_the_results": {"notes": ["By their coarse meshes of k-points, the list's energies can be several meV off.", "Spins are opposed in all of the Cu–Cu pairs at 3.92 Å. The spins form alternating (001) layers, 3.6 Å apart. The pairs that F bridges at over 140° are Cu–F–Cu at 3.92 Å (144°), all opposed.", "This is the lowest state found from nine collinear starts. The list's distances and energies, per Cu, are from rougher runs with fewer k-points, on the structure relaxed from parallel spins. With the full k-points, and relaxed only where that promised a gain, this state lies 4.1 meV per Cu below parallel spins. Relaxing this order promised next to no gain, so its structure is the one to which the parallel start relaxed. The list leaves out further states, from −0.6 up.", "The electrons with a U may settle in several states, and this is the lowest that a search found in this cell."]}}